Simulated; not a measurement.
{"fragment": "COOH", "formula": "CHO2", "covered_by": "(Cp)*, 3 in the cell, or 1.8 a nm²", "abbreviations": {"Cp": "cyclopentadienyl, C5H5"}, "face": "Ru(10-15)", "about": "Part of a network of reactions for the thermal atomic layer deposition of Ru on itself. The slab was cut from the crystal at rev-vdW-DF2's lattice (a = 2.711, c = 4.276 Å), and is 7.2 Å thick, with its lowest 50% of atoms held. It has narrow (0001) terraces, between steps of both close-packed sorts. In rev-vdW-DF2's tests of this slab with Cl, CO and an adatom, a finer k-mesh than the energies' moved an energy of adsorption by up to 0.01 eV (0.6%), a wider cell (where the site was the same) by 0.01 eV (0.6%), and more held layers by 0.13 eV (7.0%), where the percentages are of those energies' mean size.", "method": "Plane-wave PAW DFT in our DFT code. rev-vdW-DF2 made the structures and vibrations, from starts that learned potentials proposed, and r²SCAN+rVV10, optB88-vdW and RPBE are single points on those structures. optB88-vdW is close kin to rev-vdW-DF2, so their agreement shows little. RPBE has no dispersion, so it binds large fragments too weakly, to the slab and to each other. A star marks what is adsorbed. Energies are electronic, with no zero-point energy unless they say so. PET-MAD ran with D3 dispersion. The slab is Ru100, with its lowest 50 atoms held, in a cell of 1.69 nm² by 25 Å, with a dipole correction. Its k-mesh is 2×2 shifted for structures and 2×2 shifted for energies, which are extrapolated from a Gaussian smearing of 0.2 eV. Each energy had a search for lower electronic states. rev-vdW-DF2's also tested for a magnet, and the other methods have spin only where it found one. In a bond or a structure the slab's atoms are marked (s) and the layer's (l), and z is from the slab's highest atom under the layer alone. Atoms count as bonded within 1.22 times the sum of their covalent radii plus 0.1 Å, and hollows of different stacking aren't told apart. Wavenumbers are with the slab held still, so by the reduced mass the stretch of a bond to one of its atoms is too low, by up to about half where that atom is much the lighter. The layer is held still too, so the stretch of a heavy atom's bond to one of its light atoms can be several times too low. The layer's copies are spectators, and whatever the equation names is added to them. Every structure has that same count, which stay whole on the slab but are arranged anew, and its energy is taken against the layer alone, as its own search arranged it, which needn't be the lowest way. What is added can squeeze the spectators into the rest of a small cell, which can cost more than on a wide face at this coverage. Only a metal atom that is added, bare or in a complex, may bond to spectators, and not if one of its ligands is their like. Any other bond to one counts as another species, and so as another step. Whether such a layer would form, or last at a process's temperature, isn't tested here.", "the_layer_alone_in_rev-vdW-DF2": {"copies_by_their_bonds": {"C to 1 Ru (×4); C to 2 Ru": 2, "C to 1 Ru (×5)": 1}}, "known_errors": ["Against 9 binding energies of H, O and small molecules on Ru, Rh and Ir, derived from measurements, the mean absolute error was 0.33 eV (29% of the mean size) in rev-vdW-DF2, 0.49 (43%) in r²SCAN+rVV10, 0.33 (29%) in optB88-vdW and 0.29 (25%) in RPBE. In rev-vdW-DF2, all of them were too strong. RPBE's error is mostly that of NH₃ and two alkanes, which it binds too weakly or not at all. In rev-vdW-DF2, 7 differences between them of over 0.2 eV (0.61 on average) were 25% off, and 100% had the right sign. So rev-vdW-DF2 missed our pass mark (0.2 eV and 25%, with differences under 50% off and 85% right in sign). Trends between faces are barely tested. No measured case had a halogen, a precursor or a large ligand, or was on Mo or a compound.", "That check is of clean faces. Among spectators only two values were checked, water's binding among O on Ru and CO's barrier to burning among O on Rh (with 0.44 of a layer, against the measured 0.5), and the mean absolute error was 0.18 eV (20% of the mean size) in rev-vdW-DF2, 0.33 (37%) in r²SCAN+rVV10, 0.18 (21%) in optB88-vdW and 0.27 (30%) in RPBE. These are too few for a pass.", "A lower arrangement may exist. A fragment that is no step's reactant has seldom had such a start.", "Of 161 random states and tops on covered faces, a search twice as long from another seed found one lower by over 0.1 eV for 29 (18%), by 1.12 eV at most, and only a higher one for 25. It found one for 1 of the 2 that had none.", "In 14 random cases with no spin in the narrower cells, VASP's r²SCAN+rVV10 gave the saddles' heights over their two ends within 0.008 eV of this program's on average (1.0% of their mean size), and 0.04 eV at worst."], "search": "The learned potential PET-MAD relaxed 66 starts, and then 32 changes to the lowest. Some were set aside, as it bonded to a spectator (6 starts); it broke up (2 starts); a spectator broke up (1 start). Another learned potential relaxed the lowest again. DFT relaxed 4 of the proposed structures.", "reaction": "2 H2O(g) + CH4(g) → COOH* + 3.5 H2(g)", "its_energy_eV": {"covered": {"rev-vdW-DF2": 0.6, "r²SCAN+rVV10": 0.71, "optB88-vdW": 0.55, "RPBE": 1.57, "range": "1.02 eV, 119% of their mean size (0.16 eV without RPBE)", "signs": "agree"}, "clean": {"rev-vdW-DF2": 0.77, "r²SCAN+rVV10": 0.87, "optB88-vdW": 0.69, "RPBE": 1.49}}, "rise_from_the_clean_face_eV": {"rev-vdW-DF2": -0.17, "r²SCAN+rVV10": -0.16, "optB88-vdW": -0.15, "RPBE": 0.08, "range": "0.25 eV, 179% of their mean size (0.02 eV without RPBE)", "signs": "differ, but only by RPBE's"}, "in_rev-vdW-DF2": {"bonded": "O to 1 Ru; C to 1 Ru", "bonded_on_the_clean_face": "O to 1 Ru; C to 1 Ru", "bonds_to_the_slab_Å": {"O1–Ru(s)": [2.13], "C2–Ru(s)": [2.03]}, "own_bonds_Å": {"O1–C2": 1.28, "C2–O3": 1.35, "O3–H4": 0.99}, "bader_charge_e": -0.53, "bader_charges_e": {"O1": -1.13, "C2": 1.14, "O3": -1.08, "H4": 0.55}, "work_function_eV": {"the_layer_alone": 3.99, "with_it": 3.9}, "wavenumbers_cm-1": "39 84 146 234 331 406 637 671 1057 1235 1357 3457", "to_the_nearest_spectators_Å": ["O1–H(l) 2.73", "O1–H(l) 2.91", "O3–H(l) 4.07"], "structure_Å": "O1 0.00 0.00 1.88; C2 0.56 -1.14 1.71; O3 0.55 -1.97 2.77; H4 0.09 -1.49 3.51; Ru(s) 0.03 0.67 -0.14; Ru(s) 1.29 -1.65 -0.12; H(l) -0.51 2.64 2.35; H(l) -2.74 -0.93 1.55; H(l) -0.46 -5.74 1.63"}, "notes": ["Some of the clean face's values are from a cell of another width."], "run_times": ["a search for a fragment's layers with the learned potential PET-MAD (200 atoms): 5,025 s on 16 vCPUs (AMD EPYC).", "anneals by molecular dynamics, and relaxations with a learned potential, and not DFT (130 atoms): 131 s on one shared H100.", "relaxations with a learned potential, and not DFT, 2 runs (130 to 134 atoms): 1 to 3 s each on one shared H100.", "rev-vdW-DF2 relaxation of a slab in our DFT code, 8 runs (130 to 134 atoms): 710 to 1,435 s each on 16 vCPUs (AMD EPYC, Intel Xeon).", "rev-vdW-DF2 single point on a slab in our DFT code, with a search for lower electronic states, 3 runs (130 to 134 atoms): 138 to 879 s each on 16 vCPUs (AMD EPYC, Intel Xeon).", "a search for a fragment's poses with the learned potential PET-MAD (104 atoms): 789 s on 16 vCPUs (Intel Xeon).", "a search for a fragment's poses among spectators with the learned potential PET-MAD (134 atoms): 674 s on 16 vCPUs (AMD EPYC).", "r²SCAN+rVV10 single point on a slab in our DFT code, with a search for lower electronic states, 2 runs (130 to 134 atoms): 363 to 378 s each on 16 vCPUs (AMD EPYC, Intel Xeon).", "optB88-vdW single point on a slab in our DFT code, with a search for lower electronic states, 2 runs (130 to 134 atoms): 110 to 122 s each on 16 vCPUs (AMD EPYC, Intel Xeon).", "RPBE single point on a slab in our DFT code, with a search for lower electronic states, 2 runs (130 to 134 atoms): 96 to 106 s each on 16 vCPUs (AMD EPYC, Intel Xeon).", "rev-vdW-DF2 force constants of an adsorbate by finite differences in our DFT code (134 atoms): 931 s on 16 vCPUs (AMD EPYC)."]}